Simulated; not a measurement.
{"formula": "InAs", "crystal": "InAs", "space_group": "F-43m", "property": "how much a point defect lowers the lattice thermal conductivity", "of": {"defect": "Sb on As's site", "site": "4c (0.25, 0.25, 0.25)", "charge": 0, "unpaired_electrons": 0, "guest's_distance_from_that_site_in_r²SCAN_Å": 0.0, "masses_amu": {"Sb": 121.8, "As": 74.9}, "1e20_per_cm3_as_percent_of_the_atoms": 0.29}, "series": ["Defects on As's site in InAs, at a charge of 0, as scatterers of heat", "Sb on As's site in InAs, at each charge, as a scatterer of heat", "Sb on As's site in different crystals, at a charge of 0, as a scatterer of heat"], "method": {"programs": "VASP 6.6.1 for the forces, phono3py 4.13 for three-phonon scattering and the Boltzmann equation, FourPhonon 1.3 for four-phonon scattering, and our own scripts for the sum over the three lowest branches, isotope scattering (by Tamura's formula), relaxations, force constants and T-matrix", "steps": ["The defect's spin and starting structure were taken from a separate search of ours in VASP, among several structures. By that search's energies in r²SCAN+rVV10, set against HSE06's band edges, this is its stable charge for Fermi levels from 0 to 0.43 eV above the valence-band top, in a gap of 0.43 eV.", "It was relaxed in r²SCAN in supercells of 64 and 216 sites, and from r²SCAN's structure in HSE06 and in PBEsol in 64, each at that method's own lattice constants. Since one k-point can distort a defect in the small supercell, r²SCAN relaxed it there with 4 symmetric ones, and the force that one alone then leaves was taken out of the other two methods' relaxations. Its distances and stretching constants are given for the large supercell in r²SCAN, and for the small one in the other two.", "In each of those, force constants were calculated for the guest and its first neighbours, and for any far-moved or spin-bearing atoms and their neighbours, by moves of ±0.02 Å, with symmetry used for equivalent atoms. In r²SCAN's small supercell that was done for the nearest 17 atoms, out to about the second neighbours, and every method takes the outer ones' part from there. HSE06 and PBEsol take the change from the small supercell to the large one from r²SCAN. Further out, to about 12 Å, the change in the force constants comes from the defect's strain and the pure crystal's third-order constants.", "Each phonon's rate of scattering is the T-matrix's, which holds to all orders for one defect in an endless crystal (after Mingo and others, 2010). It's averaged over the defect's orientations, multiplied by the concentration, and added to the phonon's other rates. A rate that is given for a frequency is a weighted mean over the phonons within about 12% of it, each scaled to it as the fourth power (or within about 20% and as the square, for the pure crystal's). So near a sharp resonance it can be far from the rate at that very frequency. Mass and bonds interfere, so their separate parts don't add up to the whole. A resonance here is a frequency at which one scattering channel's phase shift rises through an odd multiple of π/2, where that channel scatters as strongly as it can. It may be sharp or very broad, and is counted only if the shift goes on by at least 0.1π before it falls back. The shifts are found with the crystal's spectrum smoothed over about 0.2% of its highest frequency, so a resonance that needs a sharper feature of that spectrum, such as a flat band's edge, isn't counted. In 200 tests on coarser grids of frequencies and wavevectors, 96% gave the same result within 3%. In the others the lowest resonance moved by up to 60%, or was found on only one grid.", "The pure crystal was relaxed in each method, at 0 K and with no thermal expansion. HSE06's was relaxed in r²SCAN with the hybrid's change in the forces and stress added, as found in a supercell of 64 atoms.", "Its harmonic force constants come from moving each atom by ±0.02 Å, in r²SCAN in a supercell of 216 atoms. HSE06's and PBEsol's are those, plus the method's own difference from r²SCAN in 64 atoms. Each supercell has one k-point, away from Γ, and a cutoff of 420 eV. The host's In has its d shell in the PAW core. The dipoles' long-range part has VASP's Born charges in PBEsol, and the electronic permittivity in HSE06 from our DFT code. It's multiplied by 1.01 in HSE06 and 0.86 in PBEsol, as fitted to their distant force constants.", "Its third- and fourth-order constants were fitted to the forces in small, randomly shaken supercells, in r²SCAN and in PBEsol. HSE06 has no fit of its own. It takes r²SCAN's, with the third order multiplied by 1.03, the ratio of the two methods' cubic forces in one shaken supercell.", "The conductivity is the lattice's alone, with three-phonon, four-phonon and natural isotope scattering, and is a mean over directions unless one is named. Relaxation times were summed over a mesh of 29,791 wavevectors, except in the three lowest branches, which our own script summed over 6,000 distinct ones that crowd towards Γ. There the three- and four-phonon rates are interpolated, with the three-phonon ones near Γ calculated on meshes two and four times as fine. For longer waves than were calculated, both are taken to fall as the square of the frequency. What the full solution of the Boltzmann equation adds to the relaxation times' result was taken from a mesh of 9,261 wavevectors, and the tunnelling between branches was added."], "known_error": "This method missed our pass mark against measurements at 300 K. For 11 impurities that give few free carriers, r²SCAN's added thermal resistivity is typically off by a factor of 1.6, either way, where the mark was 1.5. The worst three are off by 2.5 to 3, and the conductivity itself typically by 22%. Of 21 pairs of their samples that differ clearly, 15 are in the right order. A twelfth impurity gave no result. The change in the force constants is cut off beyond the nearest atoms, in every method alike. Against r²SCAN's own forces for a frozen sound wave, on ten dopants, that put the bonds' part of the scattering off by about 10% in the middle of the acoustic band, and by a typical factor of 1.5 (2.7 at worst) at the lowest frequencies tested, either way. Against published calculations of 12 defects, r²SCAN's added resistivity is within 40% for nine. For three shallow dopants it's about two to four times smaller than theirs, which we haven't explained."}, "results": {"r²SCAN": {"mean_conductivity_at_300_K_W_per_m_K": {"pure": 25.3, "1e17 per cm³": 25.3, "1e18 per cm³": 25.2, "1e19 per cm³": 24.6, "1e20 per cm³": 20.7, "1e21 per cm³": 13.0}, "defects_per_cm3_that_lower_it_by": {"a tenth": 4.2e+19, "half": "over 1e21"}, "with_1e20_defects_per_cm3": {"fall_at_300_K_percent": 18, "added_thermal_resistivity_at_300_K_m_K_per_kW": 8.7, "conductivity_at_300_K_with_part_of_the_scattering_W_per_m_K": {"the change of mass alone": 22.9, "the change of the bonds alone": 23.4}, "other_conductivities_W_per_m_K": {"at 200 K": {"pure": 42.9, "with_defects": 31.8}, "at 400 K": {"pure": 17.5, "with_defects": 15.1}, "at 600 K": {"pure": 10.3, "with_defects": 9.48}, "with boundaries that limit free paths to 20 nm, at 300 K": {"pure": 3.37, "with_defects": 3.1}, "with boundaries that limit free paths to 100 nm, at 300 K": {"pure": 7.73, "with_defects": 6.63}, "with boundaries that limit free paths to 1000 nm, at 300 K": {"pure": 16.4, "with_defects": 13.2}}, "below_which_half_of_the_heat_is_carried_by_relaxation_times_at_300_K": {"frequency_THz": {"pure": 1.1}, "free_path_nm": {"pure": 420}}, "mean_scattering_rates_of_phonons_at_300_K_per_ns": {"0.5 THz": {"by_the_defects": 0.017, "by_their_mass_alone": 0.011, "by_their_bonds_alone": 0.005, "in_the_pure_crystal": 2.8}, "1 THz": {"by_the_defects": 0.82, "by_their_mass_alone": 0.34, "by_their_bonds_alone": 0.24, "in_the_pure_crystal": 5.0}, "1.5 THz": {"by_the_defects": 25, "by_their_mass_alone": 4.9, "by_their_bonds_alone": 11, "in_the_pure_crystal": 29}, "2 THz": {"by_the_defects": 11, "by_their_mass_alone": 2.2, "by_their_bonds_alone": 6.7, "in_the_pure_crystal": 100}}}, "lowest_resonance": "none up to 2.8 THz, below which over 90% of the pure crystal's heat is carried", "the_guest's_neighbours": [{"to": "4 In", "distance_Å": 2.79, "stretching_constant_eV_per_Å2": 5.5}], "As's_neighbours_in_the_pure_crystal": [{"to": "4 In", "distance_Å": 2.65, "stretching_constant_eV_per_Å2": 5.2}], "principal_stiffnesses_against_moving_that_atom_alone_eV_per_Å2": {"Sb": [9.4, 9.4, 9.4], "As in the pure crystal": [9.4, 9.4, 9.4]}}, "HSE06": {"mean_conductivity_at_300_K_W_per_m_K": {"pure": 28.4, "1e17 per cm³": 28.4, "1e18 per cm³": 28.3, "1e19 per cm³": 27.7, "1e20 per cm³": 23.7, "1e21 per cm³": 14.9}, "defects_per_cm3_that_lower_it_by": {"a tenth": 4.8e+19, "half": "over 1e21"}, "with_1e20_defects_per_cm3": {"fall_at_300_K_percent": 17, "added_thermal_resistivity_at_300_K_m_K_per_kW": 7.1, "conductivity_at_300_K_with_part_of_the_scattering_W_per_m_K": {"the change of mass alone": 25.7, "the change of the bonds alone": 26.7}, "other_conductivities_W_per_m_K": {"at 200 K": {"pure": 47.7, "with_defects": 36.4}, "at 400 K": {"pure": 19.9, "with_defects": 17.4}, "at 600 K": {"pure": 11.9, "with_defects": 10.9}, "with boundaries that limit free paths to 20 nm, at 300 K": {"pure": 3.5, "with_defects": 3.25}, "with boundaries that limit free paths to 100 nm, at 300 K": {"pure": 8.21, "with_defects": 7.16}, "with boundaries that limit free paths to 1000 nm, at 300 K": {"pure": 18.0, "with_defects": 14.8}}, "below_which_half_of_the_heat_is_carried_by_relaxation_times_at_300_K": {"frequency_THz": {"pure": 1.1}, "free_path_nm": {"pure": 470}}, "mean_scattering_rates_of_phonons_at_300_K_per_ns": {"0.5 THz": {"by_the_defects": 0.014, "by_their_mass_alone": 0.0096, "by_their_bonds_alone": 0.0035, "in_the_pure_crystal": 2.5}, "1 THz": {"by_the_defects": 0.52, "by_their_mass_alone": 0.27, "by_their_bonds_alone": 0.14, "in_the_pure_crystal": 4.1}, "1.5 THz": {"by_the_defects": 17, "by_their_mass_alone": 4.3, "by_their_bonds_alone": 5.2, "in_the_pure_crystal": 23}, "2 THz": {"by_the_defects": 11, "by_their_mass_alone": 2.6, "by_their_bonds_alone": 6.2, "in_the_pure_crystal": 88}}}, "lowest_resonance": "none up to 2.9 THz, below which over 90% of the pure crystal's heat is carried", "the_guest's_neighbours": [{"to": "4 In", "distance_Å": 2.77, "stretching_constant_eV_per_Å2": 5.7}], "As's_neighbours_in_the_pure_crystal": [{"to": "4 In", "distance_Å": 2.65, "stretching_constant_eV_per_Å2": 5.3}], "principal_stiffnesses_against_moving_that_atom_alone_eV_per_Å2": {"Sb": [9.7, 9.7, 9.7], "As in the pure crystal": [9.8, 9.8, 9.8]}}, "PBEsol": {"mean_conductivity_at_300_K_W_per_m_K": {"pure": 21.6, "1e17 per cm³": 21.6, "1e18 per cm³": 21.5, "1e19 per cm³": 20.9, "1e20 per cm³": 17.7, "1e21 per cm³": 11.2}, "defects_per_cm3_that_lower_it_by": {"a tenth": 4.2e+19, "half": "over 1e21"}, "with_1e20_defects_per_cm3": {"fall_at_300_K_percent": 18, "added_thermal_resistivity_at_300_K_m_K_per_kW": 10, "conductivity_at_300_K_with_part_of_the_scattering_W_per_m_K": {"the change of mass alone": 19.7, "the change of the bonds alone": 19.7}, "other_conductivities_W_per_m_K": {"at 200 K": {"pure": 37.1, "with_defects": 27.5}, "at 400 K": {"pure": 14.6, "with_defects": 12.7}, "at 600 K": {"pure": 8.51, "with_defects": 7.84}, "with boundaries that limit free paths to 20 nm, at 300 K": {"pure": 3.21, "with_defects": 2.94}, "with boundaries that limit free paths to 100 nm, at 300 K": {"pure": 7.06, "with_defects": 6.01}, "with boundaries that limit free paths to 1000 nm, at 300 K": {"pure": 14.2, "with_defects": 11.4}}, "below_which_half_of_the_heat_is_carried_by_relaxation_times_at_300_K": {"frequency_THz": {"pure": 1.0}, "free_path_nm": {"pure": 360}}, "mean_scattering_rates_of_phonons_at_300_K_per_ns": {"0.5 THz": {"by_the_defects": 0.023, "by_their_mass_alone": 0.013, "by_their_bonds_alone": 0.0077, "in_the_pure_crystal": 3.2}, "1 THz": {"by_the_defects": 1.7, "by_their_mass_alone": 0.52, "by_their_bonds_alone": 0.5, "in_the_pure_crystal": 7.5}, "1.5 THz": {"by_the_defects": 24, "by_their_mass_alone": 4.8, "by_their_bonds_alone": 17, "in_the_pure_crystal": 40}, "2 THz": {"by_the_defects": 14, "by_their_mass_alone": 2.4, "by_their_bonds_alone": 8.9, "in_the_pure_crystal": 110}}}, "lowest_resonance": "none up to 2.6 THz, below which over 90% of the pure crystal's heat is carried", "the_guest's_neighbours": [{"to": "4 In", "distance_Å": 2.78, "stretching_constant_eV_per_Å2": 5.5}], "As's_neighbours_in_the_pure_crystal": [{"to": "4 In", "distance_Å": 2.65, "stretching_constant_eV_per_Å2": 5.2}], "principal_stiffnesses_against_moving_that_atom_alone_eV_per_Å2": {"Sb": [8.9, 8.9, 8.9], "As in the pure crystal": [9.1, 9.1, 9.1]}}}, "agreement": "At 300 K, 1e20 of these defects per cm³ lower the mean conductivity by 18% in r²SCAN, 17% in HSE06 and 18% in PBEsol. So the methods roughly agree on the added resistivity, whose largest value is 1.45 times the smallest. Beside that of the As that it replaces, the guest's mean stiffness is 1% lower in r²SCAN, 1% lower in HSE06 and 2% lower in PBEsol. In r²SCAN and PBEsol the changes of mass and of the bonds scatter about equally; in HSE06 the change of mass alone scatters more than that of the bonds. None of them has a resonance in the range that was searched.", "structure": {"host": {"cell_in_Å": {"r²SCAN": {"a": 6.131}, "HSE06": {"a": 6.109}, "PBEsol": {"a": 6.123}}, "sites_in_r²SCAN": [["In", "4a", 0.0, 0.0, 0.0], ["As", "4c", 0.25, 0.25, 0.25]], "starting_structure": "a measured one from the Crystallography Open Database"}, "the_guest's_place_in_r²SCAN_as_fractions_of_the_cell": [0.25, 0.25, 0.25], "nearby_atoms_in_r²SCAN_in_Å_from_the_guest_with_x_along_a_and_y_in_the_plane_of_a_and_b": [["Sb", 0.0, 0.0, 0.0], ["In", -1.61, -1.61, -1.61], ["In", 1.61, 1.61, -1.61], ["In", 1.61, -1.61, 1.61], ["In", -1.61, 1.61, 1.61], ["As", 3.1, 3.1, 0.0], ["As", -3.09, -3.09, 0.0], ["As", -3.1, 0.0, -3.1], ["As", 0.0, 3.1, -3.1], ["As", 3.1, 0.0, 3.1], ["As", 0.0, -3.09, 3.09], ["As", 3.1, -3.1, 0.0], ["As", 0.0, -3.1, -3.1], ["As", 3.1, 0.0, -3.1], ["As", -3.1, 3.1, 0.0], ["As", -3.09, 0.0, 3.09], ["As", 0.0, 3.1, 3.1]]}, "notes": {"on all the methods": ["These values are for this defect alone, spread at random, with no clusters or precipitates. The higher concentrations may be far more than the crystal can dissolve.", "Spin–orbit coupling is left out.", "In r²SCAN, the added resistivity at 1e20 per cm³ changes by 1.6% without the finest mesh of wavevectors, by relaxation times, and by 6.6% if the second neighbours' own force constants come from the strain alone.", "The pure crystal's band gap closes, or nearly so, at Γ in r²SCAN and PBEsol. The supercells' k-points avoid Γ, and have a gap.", "The pure crystal's own force constants and scattering rates were calculated once beforehand, in 125 core-hours, which the runs below leave out."]}, "run_times": ["r²SCAN relaxation in VASP, 4 runs (64 to 216 atoms): 555 to 1,664 s each on 32 vCPUs (AMD EPYC).", "r²SCAN relaxation in VASP (64 atoms): 88 s on 16 vCPUs (AMD EPYC).", "r²SCAN force constants in VASP (64 atoms): 640 s on 16 vCPUs (Intel Xeon).", "the change in the force constants, and the supercell's stability, 4 runs: 2 s each on 4 vCPUs (AMD EPYC, Intel Xeon).", "r²SCAN force constants in VASP, 2 runs (216 atoms): 1,204 to 1,673 s each on 32 vCPUs (AMD EPYC).", "the T-matrix, and the Boltzmann equation in phono3py, 3 runs: 312 to 440 s each on 16 vCPUs (AMD EPYC, Intel Xeon).", "the scattering's phase shifts, for any resonances, 3 runs: 80 to 84 s each on 16 vCPUs (AMD EPYC).", "HSE06 relaxation in VASP (64 atoms): 647 s on 16 vCPUs (AMD EPYC).", "HSE06 force constants in VASP (64 atoms): 1,382 s on 16 vCPUs (AMD EPYC).", "PBEsol relaxation in VASP, 3 runs (64 atoms): 43 to 483 s each on 16 vCPUs (AMD EPYC, Intel Xeon).", "PBEsol force constants in VASP (64 atoms): 235 s on 16 vCPUs (AMD EPYC)."]}